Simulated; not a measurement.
{"formula": "LaTiSiO5", "space_group": "C2/c", "property": "dielectric response", "method": {"name": "r²SCAN+U (U = 1.4 eV on Ti) finite displacements for the vibrations and the Born charges, by forces and Berry phases, and HSE06 perturbation theory for the electronic permittivity, at 0 K, in its magnetic order", "program": "dft", "known_error": "In our tests of this method on magnetic insulators in which HSE06 gave a value, most of them with a U, the electronic permittivity was typically 5% from the measured one (12 crystals, whose mean errors reached 10%), and the static one typically 7% (15, many measured at room temperature, whose mean errors reached 21%)."}, "notes": ["Perturbation theory here doesn't take r²SCAN with spin, so the electronic permittivity is HSE06's, on the same structure.", "The indices and the reflectance, at normal incidence, hold well below the gap and above the vibrations, and the polarisability is by Clausius and Mossotti's relation. A single permittivity is a mean over directions, and the single index and the reflectance follow from the mean electronic permittivity. The principal indices are listed lowest first, and the birefringence is their spread.", "Tensors have x along a and y in the plane of a and b, and a Born tensor is that of the atom at its site's listed position, with a row for each direction of the field. An element's sites are numbered in the structure's order.", "The listed frequencies are harmonic, at Γ and transverse, with each degenerate set given once. Stability away from Γ wasn't calculated.", "The remaining notes are on the crystal's structure and ground state.", "r²SCAN+U can choose the wrong magnetic order, or give one to a crystal that really has none.", "A U can give moments to a compound with one d electron that really has none, as it does the metal SrVO₃, and VO₂, whose ions really pair."], "values": {"static_permittivity": 17.7, "electronic_permittivity": 3.7, "ionic_permittivity": 14.0, "refractive_index": 1.92, "principal_refractive_indices": [1.878, 1.939, 1.955], "birefringence": 0.077, "reflectance_below_the_gap": 0.1, "electronic_polarisability_Å3_per_formula_unit": 11.3, "static_permittivity_tensor": [[18.6, 0, -6.4], [0, 13.1, 0], [-6.4, 0, 21.5]], "electronic_permittivity_tensor": [[3.54, 0, -0.07], [0, 3.76, 0], [-0.07, 0, 3.81]], "born_charges_e": [{"site": "La", "mean": 4.22, "tensor": [[4.08, 0, 0.42], [0, 4.85, 0], [0.39, 0, 3.74]]}, {"site": "Ti", "mean": 3.85, "tensor": [[3.18, -0.24, -0.9], [-0.19, 3.36, 0.82], [-0.79, 1.2, 5.0]]}, {"site": "Si", "mean": 3.26, "tensor": [[3.06, 0, -0.05], [0, 3.56, 0], [-0.32, 0, 3.16]]}, {"site": "O1", "mean": -2.84, "tensor": [[-1.66, 0, 1.14], [0, -2.82, 0], [1.12, 0, -4.05]]}, {"site": "O2", "mean": -2.15, "tensor": [[-2.18, 0.33, 0.09], [0.35, -2.27, -0.33], [0.14, -0.31, -2.02]]}, {"site": "O3", "mean": -2.09, "tensor": [[-2.16, -0.36, -0.39], [-0.29, -2.21, -0.1], [-0.34, -0.16, -1.91]]}], "infrared_active_frequencies_cm-1": [73, 152, 159, 201, 215, 229, 254, 254, 264, 273, 306, 307, 344, 410, 421, 478, 505, 523, 569, 574, 842, 850, 887, 887], "permittivity_that_each_adds": [5.0, 1.4, 0.28, 0.5, 0.49, 0.97, 0.33, 0.28, 0.7, 0.17, 1.35, 0.3, 0.14, 0.02, 0.09, 0.28, 0.13, 0.13, 0.1, 0.8, 0.0, 0.21, 0.2, 0.15], "other_optical_frequencies_cm-1": [46, 121, 132, 153, 211, 242, 262, 290, 301, 307, 372, 407, 455, 509, 534, 552, 756, 847, 866, 895, 943], "highest_polar_longitudinal_frequency_cm-1": 982}, "structure": {"cell": {"a": 6.694, "b": 9.146, "c": 6.986, "beta": 111.29}, "sites": [["La", "4e", 0, 0.337, 0.25], ["Ti", "4a", 0, 0, 0], ["Si", "4e", 0, 0.6827, 0.25], ["O", "4e", 0, 0.0803, 0.25], ["O", "8f", 0.1101, 0.2145, 0.6234], ["O", "8f", 0.1692, 0.4257, 0.919]], "relaxed_in": "r²SCAN+U (U = 1.4 eV on Ti)", "starting_structure": "a calculated one from the Open Quantum Materials Database"}, "ground_state": {"method": "r²SCAN+U", "program": "dft", "energy_above_hull_meV_per_atom": 0, "magnetic_order": "antiferromagnetic"}, "notes_on_the_results": {"notes": ["Of the 14.0 that the ions add to the mean permittivity, 5.00 comes from the vibration at 73 cm⁻¹ (kinetic energy 47% La, 27% O and 22% Ti), 1.40 from that at 152 cm⁻¹ (42% La, 37% O and 16% Ti) and 1.35 from that at 306 cm⁻¹ (62% Ti and 35% O). The polar vibrations' mean frequency, weighted by what each adds and taken over inverse squares, is 113 cm⁻¹.", "The lowest optical vibration's kinetic energy is 90% La, and the highest one's 63% O and 37% Si.", "The structure's symmetry forbids piezoelectricity.", "For comparison, the crystal was relaxed again and calculated wholly in PBEsol, with a U of 4 eV on Ti. Its volume there is 0.7% smaller. Its gap on the k-mesh is then 3.07 eV. That gives a mean electronic permittivity of 4.10 and a static one of 19.1, with the lowest vibration at 35 cm⁻¹. That relaxation, and any run in PBEsol with phonons or Berry phases, count in this record's times, but not in its values."]}, "run_times": {"this_property": ["r²SCAN+U finite-difference Γ-point phonons with their ground state (32 atoms, 40 k-points, spin-polarised): 19 min on 16 vCPUs (Intel Xeon).", "r²SCAN+U single point with Berry-phase polarisation, 25 runs (32 atoms, 100 k-points, spin-polarised): 40 s to 2.9 min each on 16 vCPUs, summing to 45 min.", "HSE06 single point (32 atoms, 12 k-points, spin-polarised): 6.1 min on 16 vCPUs (Intel Xeon).", "HSE06 DFPT permittivity and Born charges with their ground state (32 atoms, 12 k-points, further k-points of its own for the field's response, spin-polarised): 5.9 min on 32 vCPUs (Intel Xeon).", "PBEsol+U single point, 2 runs (32 atoms, 24 k-points, spin-polarised): 23 to 25 s each on 4 vCPUs (Intel Xeon).", "PBEsol+U single point (32 atoms, 100 k-points, spin-polarised): 37 s on 16 vCPUs (Intel Xeon).", "PBEsol+U search for the lowest filling of the orbitals (32 atoms, 8 k-points, spin-polarised, light settings): 3.3 min on 4 vCPUs (Intel Xeon).", "PBEsol+U relaxation (32 atoms, 24 k-points, spin-polarised, 7 steps): 27 s on 16 vCPUs (Intel Xeon).", "PBEsol+U single point with band energies, 2 runs (32 atoms, 100 k-points, spin-polarised): 11 s (bands at 5 k-points) and 35 s (bands at 70 k-points) on 16 vCPUs (AMD EPYC).", "PBEsol+U DFPT Γ-point phonons, permittivity and Born charges with their ground state (32 atoms, 24 k-points, further k-points of its own for the field's response, spin-polarised): 4.1 min on 16 vCPUs (Intel Xeon).", "Together these used 24 vCPU-hours."]}}